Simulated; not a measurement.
{"formula": "SnS2", "space_group": "P-3m1", "property": "how the gap and the moments change with volume and pressure", "method": {"name": "a calculation under pressure, starting from the crystal as relaxed in PBEsol", "program": "our DFT code", "run_in": "PBEsol", "as_run": ["Our DFT code calculated the response to pressure, in PBEsol."], "in_general": "The crystal is held at 2% less and more volume, or 1% if its gap is narrow, with its shape and atoms relaxed, in the ground state's own method and magnetic order. The gap is that method's own, and not a hybrid's. No slope counts where the two sides differ widely, as when another band edge or spin state takes over. Our DFT code or VASP gives each cell's forces, stress, moments and levels. Our DFT code relaxes the atoms, and our own scripts do so for VASP, whose stress they correct for its cutoff. They also choose the cells and take differences."}, "notes": ["These calculations were built for searches that have targets. A number that is said to meet or count for no target, or not to be judged, is one that we don't rely on."], "values": {"gap's_slope_with_the_logarithm_of_the_volume_in_eV": null, "gap's_slope_with_pressure_in_meV_per_GPa": null, "least_direct_gap's_slope_with_the_logarithm_of_the_volume_in_eV": -0.3, "growth_of_the_moments_for_1%_more_volume_in_%": null, "bulk_modulus_under_hydrostatic_pressure_in_GPa": null}, "structure": {"cell": {"a": 3.651, "c": 6.071}, "sites": [["Sn", "1a", 0, 0, 0], ["S", "2d", "1/3", "2/3", 0.2428]], "relaxed_in": "PBEsol", "starting_structure": "a measured one from the Crystallography Open Database"}, "notes_on_the_results": {"notes": ["Our DFT code calculated the response to pressure, in PBEsol.", "Under pressure: with 2% less and more volume (steps of 0.02 in ln V), and the shape and atoms relaxed, the pressure changes by +0.27 and −0.17 GPa, which is a bulk modulus of 10.9 GPa. Each 1% of volume changes a by 0.03% and c by 0.94%. Since layers, chains and molecules are too easily squeezed without dispersion forces, that modulus can't be trusted, and nor can a slope per GPa, so neither counts for a target.", "The PBEsol gap changes by −71 meV when squeezed and by +16 meV when stretched. Those make no single slope. The squeezed side alone gives a dE/d ln V of 3.55 eV and the stretched side 0.81, and neither counts for a target.", "The least direct gap changes by +8 meV when squeezed and by −4 meV when stretched, so its dE/d ln V is −0.30 eV and its dE/dP is 27.5 meV per GPa."]}, "run_times": {"this_calculation": ["Our DFT code, PBEsol relaxation in a fixed cell, 5 runs (3 atoms, 600 k-points): from 2 s (1 step) to 4 s (4 steps) on 4 vCPUs (Intel Xeon), summing to 15 s.", "Our DFT code, PBEsol single point with band energies, 3 runs (3 atoms, 196 k-points): from 1 s (bands at 68 k-points) to 1 s (bands at 43 k-points) on 4 vCPUs (Intel Xeon), summing to 3 s.", "Together these used 72 vCPU-seconds."]}}